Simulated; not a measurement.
{"property": "binding of a point defect to a dislocation", "host": "Si", "host_structure": "diamond-cubic", "dislocation": "90° Shockley partial", "burgers_vector": "1/6⟨112⟩, 2.22 Å long", "line": "⟨110⟩", "glide_plane": "{111}", "form": "glide set, with the double-period reconstruction", "defect": "interstitial S", "series": ["Interstitials at the 90° Shockley partial (double period) in Si, by defect", "Interstitial S at the dislocations of Si, by dislocation", "Interstitial S at the 90° Shockley partial (double period) in diamond-cubic elements, by host"], "definition": "The defect's energy in the perfect crystal less that at its best place found at the core, each over the same cell without it, so that a positive value means attraction. The defect is defined by the atoms added and removed, and may take any shape. The main value has the Fermi level at the middle of each method's own gap, and on each side the charge that HSE06 makes stable there, among those found. The cores' own bands keep their filling.", "cell": "A periodic cell of 576 atoms, 15.4 Å long along the line, has two straight dislocations of opposite sign, joined by a ribbon of intrinsic stacking fault. Each lies 19 Å from the nearest other, and the cell was strained to cancel its mean stress, except along the line. One dislocation takes the defect.", "method": "Plane-wave PAW DFT in our DFT code, at 0 K, with no vibrations or spin–orbit coupling. Every run has a cutoff of 330 eV (the middle of its fade, and below the program's default for many elements) and Gaussian smearing of 0.01 eV. r²SCAN relaxed the structures, at its own lattice. The values in HSE06 and a dielectric-dependent r²SCAN hybrid (8.5% exact exchange, which is 1/ε∞ in r²SCAN) are single points on those. Each supercell's energy follows our DFT code's search for lower electronic states, magnetic ones included. The reference is a perfect supercell of 576 atoms with the same length along the line. Forces are under 0.02 eV/Å, at the k-point (¼, ¼, ¼). Charged cells have Kumagai and Oba's correction, with r²SCAN's static permittivity (a mean of 11.7), and the two cells are aligned by the potential at the atoms farthest from the cores. A charge counts only where our own test finds its carriers bound to the defect, and not spread through the cell or along a core. A carrier that only a hybrid's own relaxation would trap is missed.", "search": "At the core the learned potential PET-MAD made 96 relaxations, from unlike hollows and other places and from random leaps. At each charge of the main search another learned potential relaxed 76 starts. In 80 more in all, the interstitial had changed places with a near atom. DFT relaxed 11 structures: the lowest of those, and at other charges its own lowest. The perfect crystal was searched likewise, with 7 in DFT.", "known_errors": "This kind of calculation missed its small check against measurements. In Si, r²SCAN binds neutral O 44% and neutral B 90% more strongly than measured, and neutral Au 53% more weakly, though measurements average over sites. A weaker check of sites, mostly against images of nitride alloys, passed with 9 of 10: in eight cases in GaN, AlN and diamond (four from one experiment) r²SCAN puts the solute on the observed side of the core, as its size alone would, and in GaN it picks the dislocation that gathers more Al, but not the one that gathers more Mg. Binding energies in other hosts, and the charge levels, are unchecked. In 15 repeats, a cell with 1.8 times the atoms changed r²SCAN's binding by 0.025 eV (3%) on average, and by up to 0.08 eV (20%) for a charged dopant in GaAs. In 5, a longer line changed it by 0.016 eV (1%) on average. In 29 random cases, two searches from different seeds, one twice as wide and neither with exchanges of atoms, gave main values within 0.05 eV in 25. For a vacancy and an interstitial in SiC they differed by 0.6 and 0.7 eV (19 and 66%). In 6 cases the energy at some charge differed by over 0.1 eV, so the other charges and the levels are less sure. On 67 bindings in 14 semiconductors, r²SCAN in VASP differed by 0.024 eV (2%) on average, and at most by 0.18 eV (43%), for Cu in InP. That leaves out five in which VASP ended in another spin state, and those in which it gave no value. In 58 tests of r²SCAN, PBEsol and RPBE on small cells, these settings gave forces within 0.5% of those at 600 eV with the default cores.", "charge": {"at_the_core": 0, "in_the_perfect_crystal": 0}, "binding_energy_eV": {"r²SCAN": 1.89, "HSE06": 1.87, "dielectric-dependent r²SCAN hybrid": 1.94}, "agreement": "All find attraction. They span 0.07 eV, or 4% of their mean size.", "by_charge": {"+2": {"r²SCAN at the core": "3 Si at 2.23–2.33 Å, 0.0 μB, but not stable while the clean core is neutral, so the core itself may hold these carriers", "r²SCAN in the perfect crystal": "3 Si at 2.10–2.27 Å, 0.0 μB, and metastable, as freeing carriers to a band gains 1.01 eV"}, "+1": {"r²SCAN at the core": "3 Si at 2.23–2.32 Å, 1.0 μB, but not stable while the clean core is neutral, so the core itself may hold these carriers", "r²SCAN in the perfect crystal": "leaves holes in a band"}, "0": {"r²SCAN at the core": "2 Si at 2.11–2.13 Å, 0.0 μB", "r²SCAN in the perfect crystal": "2 Si at 2.10 Å, 0.0 μB", "binding_eV": {"r²SCAN": 1.89, "HSE06": 1.87}}}, "charge_levels": {"about": "Transitions between the charges that count, in eV above the perfect crystal's valence edge, so with no shallow, hydrogen-like ones. HSE06 has only the charges that r²SCAN makes stable, or nearly so, in or near its gap, at the core or in the crystal. The core's are given only within the window in which the clean core stays neutral, as judged by the clean array's bands and by opening a bond to trap two carriers.", "r²SCAN": {"crystal's_gap": 0.77, "in_the_perfect_crystal": "none found", "window": [0.07, 0.59], "at_the_core": "none found", "binding_eV_with_the_Fermi_level_at_the_window's_ends": [1.89, 1.89]}, "HSE06": {"crystal's_gap": 1.15, "in_the_perfect_crystal": "none found", "window": [0.09, 0.97], "at_the_core": "none found", "binding_eV_with_the_Fermi_level_at_the_window's_ends": [1.87, 1.87]}}, "by_place": {"about": "r²SCAN's binding at each unlike place that it relaxed, with the charge 0 there and in the perfect crystal.", "columns": ["x from the core's middle (Å)", "y", "the clean site's volume (% over the crystal's)", "nearest atoms", "binding (eV)"], "rows": [[1.3, 2.2, 4.1, "2 Si at 2.11–2.13 Å", 1.89], [2.2, 0.1, 1.9, "2 Si at 2.11–2.15 Å", 1.73], [0.4, 0.6, 3.0, "2 Si at 2.13 Å", 1.54], [-0.1, -0.5, 0.1, "3 Si at 2.23–2.32 Å", 1.07]]}, "structures_in_r²SCAN": {"about": "Of the main states. Atoms are given in Å from the guest, with z along the line, and at the core y normal to {111}. The crystal's nearest neighbours are 2.36 Å apart. An interstitial's clean site is the six nearest atoms of the clean cell. A Löwdin charge depends on its basis, and suits only a comparison of the two places.", "clean_core": {"period_ang": 7.7, "in_7.70_ang_of_line": {"rings_of_3_4_5_or_7_atoms": {"5": 4, "7": 8}, "atoms_without_their_four_usual_neighbours": {}}, "shortest_and_longest_bonds_ang": {"Si–Si": [2.31, 2.46]}, "least_and_greatest_bond_angle_deg": [94, 134]}, "at_the_core": {"ang_from_the_core's_middle": 2.6, "side": "away from the extra half-plane (stretched)", "clean_site's_Voronoi_volume_percent_over_the_crystal's": 4.1, "electron's_potential_energy_at_the_clean_site_over_the_far_atoms'_eV": -0.17, "nearest_atoms": "2 Si at 2.11–2.13 Å", "host_atoms_that_moved_over_0.3_bonds": 0, "Lowdin_charge_e": -0.26, "moment_added_to_the_cell_muB": 0.0, "atoms": ["S 0.00 0.00 0.00", "Si -2.06 0.40 -0.20", "Si 1.47 1.51 -0.31", "Si -2.28 -1.92 0.06", "Si 2.41 0.66 1.66", "Si 1.49 -2.67 -0.54", "Si -0.74 -2.69 -1.54", "Si 2.48 -1.73 1.44", "Si 2.39 0.67 -2.30", "Si -2.67 1.34 1.82", "Si -2.62 1.35 -2.26", "Si -1.18 0.58 3.61", "Si 2.69 -1.70 -2.30", "Si 1.06 1.42 3.51", "Si 0.95 3.82 -0.30", "Si -1.98 -2.73 2.30", "Si -0.61 -1.73 -3.73", "Si -1.18 0.58 -4.02"]}, "in_the_perfect_crystal": {"nearest_atoms": "2 Si at 2.10 Å", "host_atoms_that_moved_over_0.3_bonds": 0, "Lowdin_charge_e": -0.22, "moment_added_to_the_cell_muB": 0.0, "relaxation_volume_from_the_cell's_pressure_ang3": 18.8, "atoms": ["S 0.00 0.00 0.00", "Si 0.86 1.85 0.49", "Si 0.85 -1.85 0.51", "Si -0.31 2.25 -1.52", "Si -1.47 -2.25 0.50", "Si -2.48 -1.20 -1.41", "Si -2.46 1.20 -1.44", "Si 2.01 -2.15 -1.49", "Si -0.29 2.14 2.50", "Si 0.83 -1.17 -3.30", "Si -2.44 1.17 2.37", "Si 0.84 1.21 -3.32", "Si -2.45 -1.21 2.39", "Si 3.16 2.05 0.48", "Si 1.99 -2.05 2.51", "Si -3.59 1.98 0.48", "Si -1.38 -1.98 -3.35"]}}, "run_times": ["r²SCAN relaxation of the host alone in the dipole's cell, with a search for lower electronic states, in our DFT code (576 atoms): 339 s on 32 vCPUs (AMD EPYC).", "a search of a defect's sites and shapes, with the learned potential PET-MAD, 2 runs (576 atoms): 429 to 642 s each on 16 vCPUs (AMD EPYC).", "r²SCAN relaxation of the defect in the dipole's cell, with a search for lower electronic states, in our DFT code, 11 runs (577 atoms): 26 to 56 s each on one H100.", "relaxations with a learned potential, and not DFT, 11 runs (577 atoms): 7 to 26 s each on one shared H100.", "r²SCAN relaxation of the host after the guest has left, in the dipole's cell, with a search for lower electronic states, in our DFT code, 4 runs (576 atoms): 31 to 37 s each on one H100.", "HSE06 single point of the defect in the dipole's cell, with a search for lower electronic states, in our DFT code, 2 runs (577 atoms): 46 to 48 s each on one H100.", "HSE06 single point of the host alone in the dipole's cell, with a search for lower electronic states, in our DFT code (576 atoms): 44 s on one H200.", "r²SCAN relaxation of carriers that the clean core traps, in the dipole's cell, with a search for lower electronic states, in our DFT code, 2 runs (576 atoms): 328 to 339 s each on 32 vCPUs (AMD EPYC).", "dielectric-dependent r²SCAN hybrid single point of the defect in the dipole's cell, with a search for lower electronic states, in our DFT code (577 atoms): 61 s on one H100.", "dielectric-dependent r²SCAN hybrid single point of the host alone in the dipole's cell, with a search for lower electronic states, in our DFT code (576 atoms): 54 s on one H200.", "r²SCAN relaxation of the host alone in the perfect supercell, with a search for lower electronic states, in our DFT code (576 atoms): 321 s on 32 vCPUs (AMD EPYC).", "r²SCAN relaxation of the defect in the perfect supercell, with a search for lower electronic states, in our DFT code, 6 runs (577 atoms): 330 to 1,102 s each on 32 vCPUs (AMD EPYC).", "r²SCAN relaxation of the defect in the perfect supercell, with a search for lower electronic states, in our DFT code (577 atoms): 43 s on one H100.", "HSE06 single point of the defect in the perfect supercell, with a search for lower electronic states, in our DFT code (577 atoms): 52 s on one H100.", "HSE06 single point of the host alone in the perfect supercell, with a search for lower electronic states, in our DFT code (576 atoms): 47 s on one H100.", "dielectric-dependent r²SCAN hybrid single point of the defect in the perfect supercell, with a search for lower electronic states, in our DFT code (577 atoms): 57 s on one H200.", "dielectric-dependent r²SCAN hybrid single point of the host alone in the perfect supercell, with a search for lower electronic states, in our DFT code (576 atoms): 56 s on one H200."]}